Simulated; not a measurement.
{"formula": "ThAu2", "space_group": "P6/mmm", "property": "surface energy and work function", "of": {"face": "(1 0 -1 0)", "termination": "Au, with Th at 1.38 Å beneath it as cut"}, "method": {"name": "r²SCAN on a slab", "program": "dft", "known_error": "In our r²SCAN tests, work functions were 0.2 eV too low on average and up to 0.7 (37 faces of 16 crystals), and five elements' mean surface energies within 21% of measurement; compounds' are untested."}, "notes": ["The slab was started in the crystal's magnetic order, and no other was tried at the face.", "The surface stress is rough: in our test on one face of a metal, it went from 0.8 to 1.9 N/m with the mesh and the thickness.", "The cut breaks 24.3 Th–Au (3.25 Å) and 12.1 Au–Au (2.76 Å) bonds per nm², for the two new faces together.", "The slab is bare and stoichiometric. A learned potential (PET-OMat) chose its cut and starting positions, from which r²SCAN relaxed it. A reconstruction may have been missed, and no other thickness was tried.", "The values leave out spin–orbit coupling."], "structure": {"cell": {"a": 4.78, "c": 3.449}, "sites": [["Th", "1a", 0, 0, 0], ["Au", "2d", "1/3", "2/3", 0.5]], "relaxed_in": "r²SCAN", "starting_structure": "a measured one from the Crystallography Open Database", "slab": {"atoms": 12, "thickness_A": 16.6, "surface_cell": {"a": 3.45, "b": 4.78, "gamma": 90.0}}}, "values": {"surface_energy_J_per_m2": 1.55, "work_function_eV": 4.55, "tensile_surface_stress_averaged_over_directions_N_per_m": 1.7, "outer_atoms_move_out_from_slab_middle_A": {"Au": -0.01}}, "ground_state": {"method": "r²SCAN", "program": "dft", "energy_above_hull_meV_per_atom": 0, "magnetic_order": "none"}, "notes_on_the_results": {"notes": ["Another cut of this face gives 1.55 J/m², as the mean of its two sides.", "Another cut of this face gives 1.48 J/m², as the mean of its two sides."]}, "run_times": {"this_property": ["The learned potential PET-OMat, first guess at the structure, which DFT may not use (3 atoms): 7 s on 4 vCPUs (Intel Xeon).", "The learned potential PET-OMat, screening and relaxations of candidate slabs, 3 runs (at most 96 atoms): from 19 s (1 face) to 88 s (12 faces) on 16 vCPUs, summing to 2.1 min.", "r²SCAN relaxation in a fixed cell, 6 runs (spin-polarised, cell with vacuum): from 36 s (12 atoms, 64 k-points, 5 steps) to 3.9 min (24 atoms, 44 k-points, 5 steps) on 16 vCPUs, summing to 8.9 min.", "r²SCAN single point, 5 runs (spin-polarised, cell with vacuum): from 32 s (12 atoms, 144 k-points) to 8.8 min (24 atoms, 96 k-points) on 16 vCPUs (Intel Xeon), summing to 15 min.", "r²SCAN single point, 5 runs (spin-polarised): from 42 s (3 atoms, 2,736 k-points) to 9.7 min (6 atoms, 1,596 k-points) on 4 vCPUs (Intel Xeon), summing to 25 min.", "r²SCAN single point (24 atoms, 84 k-points, spin-polarised, cell with vacuum): 5 s on one H100 GPU.", "Together these used 8.7 vCPU-hours and 5 s of an H100.", "These runs were for 6 cuts of its faces together."]}}